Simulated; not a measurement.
{"formula": "Mn5Ru3", "space_group": "Cmmm", "property": "orbital make-up of the electronic states", "method": {"name": "r²SCAN, with Löwdin's projections of the states", "program": "our DFT code", "known_error": "In our tests on 61 crystals, our DFT code and VASP agreed within 0.05 eV on a centre and 1 point on a share nine times in ten, but another choice of orbitals often changes a share by 10 to 60% of itself, and typically moves a centre by 0.1 eV, or by 0.3 for an early metal's d and 0.7 for a metal's p."}, "notes": ["Our DFT code projects the states on free atoms' orbitals, made orthogonal by Löwdin's method, and our own script averages over energy, so counts and shares are approximate.", "A shell's centre is the mean energy of the middle 80% of its filled states, over all its element's atoms, and its marks are the means around their 10% and 90% points. Its count includes its share of the bonds, so a formally empty shell has one too.", "Energies are from the Fermi level, and states are counted down to −12 eV. A shell may have gaps between its marks, so its centre is a mean and needn't be a level. Weight in a distant band can pull a mark far out, and the centre too.", "Densities of states are of both spins, and are converged to about 5%, except beside narrow peaks and in dips. Those at the Fermi level are averaged over about 0.1 eV, so beside a steep edge they take in its tail.", "The rest of the states lies in shells that aren't named, such as most elements' outer s, or in no orbital, as between the atoms. Most metals' empty p shells aren't projected on, so their neighbours' counts and shares take in part of that weight.", "The remaining notes are on the crystal's structure and ground state.", "r²SCAN can give a metal moments that are too large, or that the real one lacks, and can choose the wrong order.", "r²SCAN's large moments on Mn made several metals' volumes over 5% too large in our tests."], "values": {"filled_shells": {"Mn 3d": {"electrons_per_atom": 5.6, "centre_eV": -2.99, "lower_mark_eV": -4.6, "upper_mark_eV": -1.0}, "Ru 4d": {"electrons_per_atom": 7.5, "centre_eV": -2.57, "lower_mark_eV": -4.7, "upper_mark_eV": -0.7}}, "states_at_the_fermi_level_per_eV_per_atom": 0.61, "mean_states_per_eV_per_atom_in_ranges_from_the_fermi_level": {"−1.5 to 0 eV": 1.06, "−0.3 to 0 eV": 0.7, "0 to 0.3 eV": 0.61, "0 to 1.5 eV": 0.7}, "shares_at_the_fermi_level_percent": {"Ru 4d": 44, "Mn 3d": 36, "the rest": 20}, "states_at_the_fermi_level_per_eV_per_atom_of_its_element": {"Mn 3d": 0.36, "Ru 4d": 0.71}}, "structure": {"cell": {"a": 7.564, "b": 7.332, "c": 3.901}, "sites": [["Mn", "2a", 0, 0, 0], ["Mn", "4e", 0.25, 0.25, 0], ["Mn", "4h", 0.2694, 0, 0.5], ["Ru", "2b", 0.5, 0, 0], ["Ru", "4j", 0, 0.2285, 0.5]], "relaxed_in": "r²SCAN", "starting_structure": "a calculated one from the Alexandria database"}, "ground_state": {"method": "r²SCAN", "program": "our DFT code", "energy_above_hull_meV_per_atom": 2, "magnetic_order": "ferrimagnetic"}, "notes_on_the_results": {"notes": ["Within 1.5 eV of the Fermi level the density of states, per eV and atom and averaged over about 0.1 eV, is highest (1.60) at −1.45 eV. Within 1.5 eV of the Fermi level it is lowest (0.56) at +1.05 eV."]}, "run_times": {"this_property": ["Our DFT code, r²SCAN single point with density of states (8 atoms, 441 k-points, 2,873-point k-mesh for the density of states, spin-polarised): 40 s on 16 vCPUs (AMD EPYC)."]}}